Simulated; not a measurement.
{"formula": "MgHgTe2", "space_group": "I-42d", "property": "relaxed structure and formation energy", "method": {"name": "r²SCAN+rVV10", "program": "dft", "known_error": "On compounds with a large volume per atom in our tests, it missed measured formation enthalpies by 0.06 eV per atom and volumes by 1.7% on average. Its competing phases and elements may have used any of our builds. Put on one zero, their energies agreed within 0.13 meV per atom in nine of ten, but about one magnetic run in fifty ended in another state."}, "notes": ["A learned potential took the relaxation's first steps, and DFT finished it. No distortion of lower symmetry was looked for, except any that an order of spins or orbitals brings, so the crystal may be unstable against one.", "The values with spin–orbit coupling rest on a further run, with no atom moved. All the others leave it out.", "The hull is built from a list of measured and predicted phases of these elements, in the same method. Most of those were relaxed by a learned potential and then loosely by DFT, which in a few left the potential's cell as it was.", "The formation energy is relative to hcp Mg, solid Hg and trigonal Te.", "The gap in r²SCAN+rVV10 is typically 20 to 30% too narrow, by our tests.", "With spin–orbit coupling a gap in r²SCAN+rVV10 is usually too narrow, so it needn't be nearer the real one than the gap without."], "values": {"formation_energy_eV_per_atom": -0.58, "energy_above_hull_meV_per_atom": 15, "cohesive_energy_eV_per_atom": 2.47, "band_gap_eV": 1.26, "gap_is_direct": true, "least_direct_gap_eV": 1.26, "density_g_per_cm3": 5.86, "volume_Å3_per_atom": 34.02, "magnetic_order": "none", "formation_energy_with_spin_orbit_eV_per_atom": -0.583, "band_gap_with_spin_orbit_eV": 1.02, "least_direct_gap_with_spin_orbit_eV": 1.02, "dimensions_of_bonding": 3, "is_polar": false, "nearest_neighbours_Å": {"Mg–Te": 2.78, "Hg–Te": 2.83}, "neighbours": {"Mg": "4 Te at 2.78 Å [MgTe₄ tetrahedron]", "Hg": "4 Te at 2.83 Å [HgTe₄ tetrahedron]", "Te": "2 Mg at 2.78 Å and 2 Hg at 2.83 Å"}, "lowest_mixture_of_other_formulas": [{"formula": "HgTe", "space_group": "F-43m", "share_of_atoms": 0.5, "formation_energy_eV_per_atom": -0.161, "structure_is_from": "the Materials Project"}, {"formula": "MgTe", "space_group": "P6_3mc", "share_of_atoms": 0.5, "formation_energy_eV_per_atom": -1.029, "structure_is_from": "the Materials Project"}], "energy_above_that_mixture_meV_per_atom": 15}, "structure": {"cell": {"a": 6.464, "c": 13.029}, "sites": [["Mg", "4a", 0, 0, 0], ["Hg", "4b", 0, 0, 0.5], ["Te", "8d", 0.2431, 0.25, 0.125]], "relaxed_in": "r²SCAN+rVV10", "before_relaxation": {"source": "a calculated one from the Alexandria database", "space_group": "I-42d", "cell": {"a": 6.572, "c": 13.222}, "sites": [["Mg", "4a", 0, 0, 0], ["Hg", "4b", 0, 0, 0.5], ["Te", "8d", 0.2416, 0.25, 0.125]]}}, "notes_on_the_results": {"notes": ["Through its 4 Te, Mg shares corners with 4 Mg (Mg–Te–Mg 111°) and 8 Hg. Through its 4 Te, Hg shares corners with 8 Mg and 4 Hg (Hg–Te–Hg 108°).", "Another structure of this formula, one from Alexandria in space group R3m, lies 3 meV per atom below the crystal, which counts as a tie, and has nearly the same volume.", "No moments survive from a start with parallel spins.", "The band gap is direct, at Γ."]}, "run_times": {"relaxation_and_ground_state": ["The learned potential PET-MAD, first guess at the structure, which DFT may not use (8 atoms): 14 s on 4 vCPUs (AMD EPYC).", "r²SCAN+rVV10 single point, 3 runs (8 atoms): from 6 s (3×3×3 k-mesh) to 12 s (147 k-points) on 4 vCPUs (AMD EPYC), summing to 29 s.", "r²SCAN+rVV10 relaxation (8 atoms, 32 k-points, 5 steps): 12 s on 4 vCPUs (AMD EPYC).", "r²SCAN+rVV10 single point with band energies, 2 runs (8 atoms, 32 k-points): 7 s (bands at 3 k-points) and 13 s (bands at 39 k-points) on 4 vCPUs (AMD EPYC).", "r²SCAN+rVV10+SOC single point with band energies, 2 runs (8 atoms, 3×3×3 k-mesh): 8 s (bands at 9 k-points) and 8 s (with a search for the band edges over many further k-points) on 16 vCPUs (AMD EPYC).", "Together these used 9.3 vCPU-minutes."]}}